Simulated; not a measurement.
{"formula": "Sr8AuP5", "space_group": "I-4", "property": "band gap under pressure", "method": {"name": "r²SCAN+rVV10, from cells of slightly less and more volume with the shape and atoms relaxed, at 0 K", "program": "dft", "known_error": "In our tests of r²SCAN on nine mostly stiff crystals without moments, the gap's dE/d ln V was on average 1.0 eV from the measured one and its dE/dP 7 meV per GPa, though a soft crystal's error per GPa can be many times that."}, "notes": ["The slopes leave out spin–orbit coupling, which can change them.", "The remaining notes are on the crystal's structure and ground state.", "The gap in r²SCAN+rVV10 is typically 20 to 30% too narrow, by our tests.", "With spin–orbit coupling a gap in r²SCAN+rVV10 is usually too narrow, so it needn't be nearer the real one than the gap without."], "caution": "Some of these results are doubtful; see the notes after them.", "values": {"gap_slope_with_pressure_meV_per_GPa": -13.1, "gap_slope_with_log_volume_eV": 0.55, "least_direct_gap_slope_with_log_volume_eV": 0.47, "hydrostatic_bulk_modulus_GPa": 41.9}, "structure": {"cell": {"a": 9.293, "c": 9.204}, "sites": [["Sr", "8g", 0.069, 0.1896, 0.3162], ["Sr", "8g", 0.0746, 0.3327, 0.9431], ["Au", "2a", 0, 0, 0], ["P", "2c", 0, 0.5, 0.25], ["P", "8g", 0.1333, 0.2525, 0.6293]], "relaxed_in": "r²SCAN+rVV10", "starting_structure": "a calculated one from the Alexandria database"}, "ground_state": {"method": "r²SCAN+rVV10", "program": "dft", "energy_above_hull_meV_per_atom": 0, "band_gap_eV": 1.26, "band_gap_with_spin_orbit_eV": 1.05, "magnetic_order": "none"}, "notes_on_the_results": {"notes": ["With 2% less and more volume (steps of 0.02 in ln V), and the shape and atoms relaxed, the pressure changes by +0.88 and −0.80 GPa, which is a bulk modulus of 41.9 GPa. Each 1% of volume changes a by 0.35% and c by 0.31%.", "The r²SCAN+rVV10 gap changes by −11 meV when squeezed and by +11 meV when stretched, so dE/d ln V is 0.55 eV and dE/dP is −13.1 meV per GPa.", "The least direct gap changes by −9 meV when squeezed and by +9 meV when stretched, so its dE/d ln V is 0.47 eV and its dE/dP is −11.2 meV per GPa.", "A slope of under 1 eV in the volume is within the method's error, so even its sign is unsure."]}, "run_times": {"this_property": ["r²SCAN+rVV10 relaxation in a fixed cell, 5 runs (14 atoms, 96 k-points): from 12 s (1 step) to 18 s (3 steps) on 16 vCPUs (AMD EPYC), summing to 75 s.", "r²SCAN+rVV10 single point with band energies, 2 runs (14 atoms, 3×3×3 k-mesh, bands at 17 k-points): 17 s each on 4 vCPUs (AMD EPYC).", "r²SCAN+rVV10 single point with band energies (14 atoms, 3×3×3 k-mesh, bands at 35 k-points): 11 s on 16 vCPUs (AMD EPYC).", "Together these used 25 vCPU-minutes."]}}